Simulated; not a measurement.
{"series": "Zr on Zn in InGaZnO₄", "what_changes": "the dopant's concentration, and with it the shape of its ordered array", "about": "These values are gathered from the members' own records, and the series may have further members that aren't given here. A pair of members is compared in the methods that have both. The methods disagree on it if two put it in opposite orders, each by more than any stated margin, and it's otherwise too close to tell if one is within that margin. Signs are counted likewise. A percentage is null where the mean size is within the margin. Agreement between methods doesn't show that they're right.", "quantities": [{"quantity": "free electrons for each dopant, with holes negative", "methods_and_checks": ["Plane-wave PAW calculations in VASP 6.6.1 (our patched build) of ordered supercells with the undoped lattice, on r²SCAN's structures (with rVV10 in a layered host), with no spin–orbit coupling. Our own script unfolds their bands onto the host's."], "members": [{"member": "4% of the Zn sites (4.9×10²⁰ cm⁻³)", "r²SCAN": 2.0, "TASK": 2.0, "LAK": 2.0}, {"member": "6.25% of the Zn sites (7.7×10²⁰ cm⁻³)", "r²SCAN": 2.0, "TASK": 2.0, "LAK": 2.0}, {"member": "11.1% of the Zn sites (1.4×10²¹ cm⁻³)", "HSE06": 2.0, "r²SCAN": 2.0, "TASK": 2.0, "LAK": 2.0}, {"member": "25% of the Zn sites (3.1×10²¹ cm⁻³)", "note": "In HSE06, r²SCAN, TASK and LAK its effect on the Fermi level is uncertain. In HSE06, r²SCAN, TASK and LAK a band edge isn't well defined.", "HSE06": 2.0, "r²SCAN": 2.0, "TASK": 2.0, "LAK": 2.0}], "agreement": {"margin": 0.15, "all methods": {"on_each_member's_sign": {"agree": 4, "disagree": 0}, "on_each_pair's_order": {"agree": 0, "disagree": 0, "too_close_to_tell": 6}}, "TASK against r²SCAN": {"on_each_member's_sign": {"agree": 4, "disagree": 0}, "on_each_pair's_order": {"agree": 0, "disagree": 0, "too_close_to_tell": 6}, "mean_difference": 0.0, "mean_absolute_difference_as_percent_of_the_mean_size": 0.0, "mean_absolute_difference_in_changes_between_members_as_percent_of_their_mean_size": null}, "LAK against r²SCAN": {"on_each_member's_sign": {"agree": 4, "disagree": 0}, "on_each_pair's_order": {"agree": 0, "disagree": 0, "too_close_to_tell": 6}, "mean_difference": 0.0, "mean_absolute_difference_as_percent_of_the_mean_size": 0.0, "mean_absolute_difference_in_changes_between_members_as_percent_of_their_mean_size": null}, "HSE06 against r²SCAN": {"on_each_member's_sign": {"agree": 2, "disagree": 0}, "on_each_pair's_order": {"agree": 0, "disagree": 0, "too_close_to_tell": 1}, "mean_difference": 0.0, "mean_absolute_difference_as_percent_of_the_mean_size": 0.0, "mean_absolute_difference_in_changes_between_members_as_percent_of_their_mean_size": null}}}, {"quantity": "the change in the gap between the host's band edges, at the undoped lattice, in eV", "methods_and_checks": ["Plane-wave PAW calculations in VASP 6.6.1 (our patched build) of ordered supercells with the undoped lattice, on r²SCAN's structures (with rVV10 in a layered host), with no spin–orbit coupling. Our own script unfolds their bands onto the host's. None of these functionals has the carriers' dynamical screening, which narrows a real doped crystal's gap, and only the hybrid has part of their exchange. The gap's narrowing by carriers missed our check: for Si in β-Ga₂O₃ and Zn in GaAs, HSE06 gave only about 12% of that inferred from measurements, and the meta-GGAs about 5%. For 11 isovalent dopants in tetrahedral hosts and In₂O₃, HSE06's change of gap, with the lattice free, always had the measured sign, and a median error of 0.02 eV, or 18% (15 to 34% in the meta-GGAs). It missed our check on the differences between one host's dopants. The array's shape matters. For 147 dopants in two shapes of cell, scaled to one concentration, r²SCAN's change of gap differed by a median of 0.012 eV (28% of it), and for one in ten by over 0.04 eV, or more than its own size. The edges are the host's own, at 0.33 of the way from Γ to Z and at Γ, and each is the mean of any states that the dopant splits, at one k-point of the cell. Its own states, a split-off one or another valley may lie further into the gap."], "members": [{"member": "4% of the Zn sites (4.9×10²⁰ cm⁻³)", "r²SCAN": 0.004, "TASK": -0.023, "LAK": 0.013}, {"member": "6.25% of the Zn sites (7.7×10²⁰ cm⁻³)", "r²SCAN": 0.05, "TASK": 0.004, "LAK": 0.064}, {"member": "11.1% of the Zn sites (1.4×10²¹ cm⁻³)", "HSE06": -0.098, "r²SCAN": 0.149, "TASK": 0.092, "LAK": 0.176}, {"member": "25% of the Zn sites (3.1×10²¹ cm⁻³)", "note": "In HSE06, r²SCAN, TASK and LAK its effect on the Fermi level is uncertain. In HSE06, r²SCAN, TASK and LAK a band edge isn't well defined."}], "agreement": {"margin": 0.01, "all methods": {"on_each_member's_sign": {"agree": 0, "disagree": 2, "too_close_to_tell": 1}, "on_each_pair's_order": {"agree": 3, "disagree": 0}}, "TASK against r²SCAN": {"on_each_member's_sign": {"agree": 1, "disagree": 0, "too_close_to_tell": 2}, "on_each_pair's_order": {"agree": 3, "disagree": 0}, "mean_difference": -0.0433, "mean_absolute_difference_as_percent_of_the_mean_size": 64.0, "mean_absolute_difference_in_changes_between_members_as_percent_of_their_mean_size": 20.7}, "LAK against r²SCAN": {"on_each_member's_sign": {"agree": 2, "disagree": 0, "too_close_to_tell": 1}, "on_each_pair's_order": {"agree": 3, "disagree": 0}, "mean_difference": 0.0167, "mean_absolute_difference_as_percent_of_the_mean_size": 24.6, "mean_absolute_difference_in_changes_between_members_as_percent_of_their_mean_size": 12.4}}}, {"quantity": "the change in the gap once the lattice is free, in eV", "methods_and_checks": ["Plane-wave PAW calculations in VASP 6.6.1 (our patched build) of ordered supercells with the undoped lattice, on r²SCAN's structures (with rVV10 in a layered host), with no spin–orbit coupling. Our own script unfolds their bands onto the host's. None of these functionals has the carriers' dynamical screening, which narrows a real doped crystal's gap, and only the hybrid has part of their exchange. The gap's narrowing by carriers missed our check: for Si in β-Ga₂O₃ and Zn in GaAs, HSE06 gave only about 12% of that inferred from measurements, and the meta-GGAs about 5%. For 11 isovalent dopants in tetrahedral hosts and In₂O₃, HSE06's change of gap, with the lattice free, always had the measured sign, and a median error of 0.02 eV, or 18% (15 to 34% in the meta-GGAs). It missed our check on the differences between one host's dopants. The array's shape matters. For 147 dopants in two shapes of cell, scaled to one concentration, r²SCAN's change of gap differed by a median of 0.012 eV (28% of it), and for one in ten by over 0.04 eV, or more than its own size. The edges are the host's own, at 0.33 of the way from Γ to Z and at Γ, and each is the mean of any states that the dopant splits, at one k-point of the cell. Its own states, a split-off one or another valley may lie further into the gap. To that is added the undoped host's change of gap, in r²SCAN, under the strain that would free the doped cell."], "members": [{"member": "4% of the Zn sites (4.9×10²⁰ cm⁻³)", "r²SCAN": -0.03, "TASK": -0.057, "LAK": -0.021}, {"member": "6.25% of the Zn sites (7.7×10²⁰ cm⁻³)", "r²SCAN": -0.003, "TASK": -0.049, "LAK": 0.011}, {"member": "11.1% of the Zn sites (1.4×10²¹ cm⁻³)", "HSE06": -0.192, "r²SCAN": 0.055, "TASK": -0.002, "LAK": 0.081}, {"member": "25% of the Zn sites (3.1×10²¹ cm⁻³)", "note": "In HSE06, r²SCAN, TASK and LAK its effect on the Fermi level is uncertain. In HSE06, r²SCAN, TASK and LAK a band edge isn't well defined."}], "agreement": {"margin": 0.01, "all methods": {"on_each_member's_sign": {"agree": 1, "disagree": 2}, "on_each_pair's_order": {"agree": 2, "disagree": 0, "too_close_to_tell": 1}}, "TASK against r²SCAN": {"on_each_member's_sign": {"agree": 1, "disagree": 0, "too_close_to_tell": 2}, "on_each_pair's_order": {"agree": 2, "disagree": 0, "too_close_to_tell": 1}, "mean_difference": -0.0433, "mean_absolute_difference_as_percent_of_the_mean_size": 147.7, "mean_absolute_difference_in_changes_between_members_as_percent_of_their_mean_size": 35.3}, "LAK against r²SCAN": {"on_each_member's_sign": {"agree": 2, "disagree": 0, "too_close_to_tell": 1}, "on_each_pair's_order": {"agree": 3, "disagree": 0}, "mean_difference": 0.0163, "mean_absolute_difference_as_percent_of_the_mean_size": 55.7, "mean_absolute_difference_in_changes_between_members_as_percent_of_their_mean_size": 20.0}}}, {"quantity": "the Fermi level's depth into the conduction band, in eV", "methods_and_checks": ["Plane-wave PAW calculations in VASP 6.6.1 (our patched build) of ordered supercells with the undoped lattice, on r²SCAN's structures (with rVV10 in a layered host), with no spin–orbit coupling. Our own script unfolds their bands onto the host's. The rise of the absorption edge, or of the Fermi level over the valence edge, missed our check: for 10 donors in oxides and GaN, HSE06's was always above the measured one, by a median of 0.24 eV, or 82%, and the meta-GGAs' by 0.23 to 0.29 eV. It had the right order in 39 of the 41 pairs of one lab's samples that differ by over 0.05 eV. Between two shapes of cell, for 120 donors and acceptors in r²SCAN, the dopant's effect on the Fermi level differed by a median of 0.006 eV (2% of its depth), and for one in ten by over 0.04 eV (9%). Its effect on the mass differed by under 4% of the mass for nine in ten."], "members": [{"member": "4% of the Zn sites (4.9×10²⁰ cm⁻³)", "r²SCAN": 1.117, "TASK": 1.039, "LAK": 1.087}, {"member": "6.25% of the Zn sites (7.7×10²⁰ cm⁻³)", "r²SCAN": 1.397, "TASK": 1.317, "LAK": 1.367}, {"member": "11.1% of the Zn sites (1.4×10²¹ cm⁻³)", "HSE06": 1.939, "r²SCAN": 1.823, "TASK": 1.756, "LAK": 1.793}, {"member": "25% of the Zn sites (3.1×10²¹ cm⁻³)", "note": "In HSE06, r²SCAN, TASK and LAK its effect on the Fermi level is uncertain. In HSE06, r²SCAN, TASK and LAK a band edge isn't well defined.", "HSE06": 2.736, "r²SCAN": 2.494, "TASK": 2.464, "LAK": 2.463}], "agreement": {"margin": 0.03, "all methods": {"on_each_member's_sign": {"agree": 4, "disagree": 0}, "on_each_pair's_order": {"agree": 6, "disagree": 0}}, "TASK against r²SCAN": {"on_each_member's_sign": {"agree": 4, "disagree": 0}, "on_each_pair's_order": {"agree": 6, "disagree": 0}, "mean_difference": -0.0638, "mean_absolute_difference_as_percent_of_the_mean_size": 3.7, "mean_absolute_difference_in_changes_between_members_as_percent_of_their_mean_size": 3.5}, "LAK against r²SCAN": {"on_each_member's_sign": {"agree": 4, "disagree": 0}, "on_each_pair's_order": {"agree": 6, "disagree": 0}, "mean_difference": -0.0303, "mean_absolute_difference_as_percent_of_the_mean_size": 1.8, "mean_absolute_difference_in_changes_between_members_as_percent_of_their_mean_size": 0.1}, "HSE06 against r²SCAN": {"on_each_member's_sign": {"agree": 2, "disagree": 0}, "on_each_pair's_order": {"agree": 1, "disagree": 0}, "mean_difference": 0.179, "mean_absolute_difference_as_percent_of_the_mean_size": 8.3, "mean_absolute_difference_in_changes_between_members_as_percent_of_their_mean_size": 18.8}}}, {"quantity": "the electrons' optical mass, in free electron masses", "methods_and_checks": ["Plane-wave PAW calculations in VASP 6.6.1 (our patched build) of ordered supercells with the undoped lattice, on r²SCAN's structures (with rVV10 in a layered host), with no spin–orbit coupling. Our own script unfolds their bands onto the host's. The masses missed our check against measured plasma energies: for 10 pairs of host and dopant, HSE06's median error was 32%, and the meta-GGAs' 19 to 34%. In HSE06, Mo in In₂O₃ got no mass, and counts as a miss. P in Ge was within 1%, Sn in In₂O₃ about 10% too light, C in GaAs 45% too heavy, and Nb in SrTiO₃ 65% too light. Two labs' masses for Al in ZnO themselves differ by a factor of 1.8. Between two shapes of cell, for 120 donors and acceptors in r²SCAN, the dopant's effect on the Fermi level differed by a median of 0.006 eV (2% of its depth), and for one in ten by over 0.04 eV (9%). Its effect on the mass differed by under 4% of the mass for nine in ten."], "members": [{"member": "4% of the Zn sites (4.9×10²⁰ cm⁻³)", "r²SCAN": 0.415, "TASK": 0.42, "LAK": 0.417}, {"member": "6.25% of the Zn sites (7.7×10²⁰ cm⁻³)", "r²SCAN": 0.499, "TASK": 0.507, "LAK": 0.499}, {"member": "11.1% of the Zn sites (1.4×10²¹ cm⁻³)", "HSE06": 0.598, "r²SCAN": 0.637, "TASK": 0.632, "LAK": 0.627}, {"member": "25% of the Zn sites (3.1×10²¹ cm⁻³)", "note": "In HSE06, r²SCAN, TASK and LAK its effect on the Fermi level is uncertain. In HSE06, r²SCAN, TASK and LAK a band edge isn't well defined.", "HSE06": 0.733, "r²SCAN": 0.834, "TASK": 0.829, "LAK": 0.835}], "agreement": {"margin": 0.06, "all methods": {"on_each_member's_sign": {"agree": 4, "disagree": 0}, "on_each_pair's_order": {"agree": 6, "disagree": 0}}, "TASK against r²SCAN": {"on_each_member's_sign": {"agree": 4, "disagree": 0}, "on_each_pair's_order": {"agree": 6, "disagree": 0}, "mean_difference": 0.00075, "mean_absolute_difference_as_percent_of_the_mean_size": 1.0, "mean_absolute_difference_in_changes_between_members_as_percent_of_their_mean_size": 3.5}, "LAK against r²SCAN": {"on_each_member's_sign": {"agree": 4, "disagree": 0}, "on_each_pair's_order": {"agree": 6, "disagree": 0}, "mean_difference": -0.00175, "mean_absolute_difference_as_percent_of_the_mean_size": 0.5, "mean_absolute_difference_in_changes_between_members_as_percent_of_their_mean_size": 2.7}, "HSE06 against r²SCAN": {"on_each_member's_sign": {"agree": 2, "disagree": 0}, "on_each_pair's_order": {"agree": 1, "disagree": 0}, "mean_difference": -0.07, "mean_absolute_difference_as_percent_of_the_mean_size": 9.5, "mean_absolute_difference_in_changes_between_members_as_percent_of_their_mean_size": 31.5}}}, {"quantity": "the electrons' optical mass over that of the undoped host's rigid bands with as many, less one, in %", "methods_and_checks": ["Plane-wave PAW calculations in VASP 6.6.1 (our patched build) of ordered supercells with the undoped lattice, on r²SCAN's structures (with rVV10 in a layered host), with no spin–orbit coupling. Our own script unfolds their bands onto the host's. Between two shapes of cell, for 120 donors and acceptors in r²SCAN, the dopant's effect on the Fermi level differed by a median of 0.006 eV (2% of its depth), and for one in ten by over 0.04 eV (9%). Its effect on the mass differed by under 4% of the mass for nine in ten."], "members": [{"member": "4% of the Zn sites (4.9×10²⁰ cm⁻³)", "r²SCAN": 0.0, "TASK": -1.0, "LAK": 0.0}, {"member": "6.25% of the Zn sites (7.7×10²⁰ cm⁻³)", "r²SCAN": 1.0, "TASK": 0.0, "LAK": 1.0}, {"member": "11.1% of the Zn sites (1.4×10²¹ cm⁻³)", "HSE06": -3.0, "r²SCAN": 0.0, "TASK": -1.0, "LAK": 1.0}, {"member": "25% of the Zn sites (3.1×10²¹ cm⁻³)", "note": "In HSE06, r²SCAN, TASK and LAK its effect on the Fermi level is uncertain. In HSE06, r²SCAN, TASK and LAK a band edge isn't well defined.", "HSE06": -4.0, "r²SCAN": 5.0, "TASK": 6.0, "LAK": 7.0}], "agreement": {"margin": 8.0, "all methods": {"on_each_member's_sign": {"agree": 0, "disagree": 0, "too_close_to_tell": 4}, "on_each_pair's_order": {"agree": 0, "disagree": 0, "too_close_to_tell": 6}}, "TASK against r²SCAN": {"on_each_member's_sign": {"agree": 0, "disagree": 0, "too_close_to_tell": 4}, "on_each_pair's_order": {"agree": 0, "disagree": 0, "too_close_to_tell": 6}, "mean_difference": -0.5, "mean_absolute_difference_as_percent_of_the_mean_size": null, "mean_absolute_difference_in_changes_between_members_as_percent_of_their_mean_size": null}, "LAK against r²SCAN": {"on_each_member's_sign": {"agree": 0, "disagree": 0, "too_close_to_tell": 4}, "on_each_pair's_order": {"agree": 0, "disagree": 0, "too_close_to_tell": 6}, "mean_difference": 0.75, "mean_absolute_difference_as_percent_of_the_mean_size": null, "mean_absolute_difference_in_changes_between_members_as_percent_of_their_mean_size": null}, "HSE06 against r²SCAN": {"on_each_member's_sign": {"agree": 0, "disagree": 0, "too_close_to_tell": 2}, "on_each_pair's_order": {"agree": 0, "disagree": 0, "too_close_to_tell": 1}, "mean_difference": -6.0, "mean_absolute_difference_as_percent_of_the_mean_size": null, "mean_absolute_difference_in_changes_between_members_as_percent_of_their_mean_size": null}}}, {"quantity": "the rise of the vertical absorption edge with electrons, at the undoped lattice, in eV", "methods_and_checks": ["Plane-wave PAW calculations in VASP 6.6.1 (our patched build) of ordered supercells with the undoped lattice, on r²SCAN's structures (with rVV10 in a layered host), with no spin–orbit coupling. Our own script unfolds their bands onto the host's. None of these functionals has the carriers' dynamical screening, which narrows a real doped crystal's gap, and only the hybrid has part of their exchange. The rise of the absorption edge, or of the Fermi level over the valence edge, missed our check: for 10 donors in oxides and GaN, HSE06's was always above the measured one, by a median of 0.24 eV, or 82%, and the meta-GGAs' by 0.23 to 0.29 eV. It had the right order in 39 of the 41 pairs of one lab's samples that differ by over 0.05 eV."], "members": [{"member": "4% of the Zn sites (4.9×10²⁰ cm⁻³)", "r²SCAN": 1.124, "TASK": 1.018, "LAK": 1.102}, {"member": "6.25% of the Zn sites (7.7×10²⁰ cm⁻³)", "r²SCAN": 1.466, "TASK": 1.348, "LAK": 1.449}, {"member": "11.1% of the Zn sites (1.4×10²¹ cm⁻³)", "HSE06": 1.843, "r²SCAN": 1.974, "TASK": 1.851, "LAK": 1.971}, {"member": "25% of the Zn sites (3.1×10²¹ cm⁻³)", "note": "In HSE06, r²SCAN, TASK and LAK its effect on the Fermi level is uncertain. In HSE06, r²SCAN, TASK and LAK a band edge isn't well defined."}], "agreement": {"margin": 0.03, "all methods": {"on_each_member's_sign": {"agree": 3, "disagree": 0}, "on_each_pair's_order": {"agree": 3, "disagree": 0}}, "TASK against r²SCAN": {"on_each_member's_sign": {"agree": 3, "disagree": 0}, "on_each_pair's_order": {"agree": 3, "disagree": 0}, "mean_difference": -0.116, "mean_absolute_difference_as_percent_of_the_mean_size": 7.6, "mean_absolute_difference_in_changes_between_members_as_percent_of_their_mean_size": 2.0}, "LAK against r²SCAN": {"on_each_member's_sign": {"agree": 3, "disagree": 0}, "on_each_pair's_order": {"agree": 3, "disagree": 0}, "mean_difference": -0.014, "mean_absolute_difference_as_percent_of_the_mean_size": 0.9, "mean_absolute_difference_in_changes_between_members_as_percent_of_their_mean_size": 2.2}}}, {"quantity": "the lattice's mean linear strain over the dopants' density, in Å³", "methods_and_checks": ["r²SCAN in VASP 6.6.1 (our patched build): the stress of an ordered supercell, relaxed at the undoped lattice, over the host's stiffness. Against measured lattices, for 17 dopants in Si, Ge, diamond, GaAs, GaSb and two oxides, the median error in the strain over the dopants' density was 0.25 Å³, or 9%, with every sign right, which passed our check. In those oxides, Nb's in SrTiO₃ was 1% too large, and Sn's in In₂O₃ 37% too small. It has no layered host."], "members": [{"member": "4% of the Zn sites (4.9×10²⁰ cm⁻³)", "r²SCAN": 5.37}, {"member": "6.25% of the Zn sites (7.7×10²⁰ cm⁻³)", "r²SCAN": 5.31}, {"member": "11.1% of the Zn sites (1.4×10²¹ cm⁻³)", "r²SCAN": 5.34}, {"member": "25% of the Zn sites (3.1×10²¹ cm⁻³)", "note": "In HSE06, r²SCAN, TASK and LAK its effect on the Fermi level is uncertain. In HSE06, r²SCAN, TASK and LAK a band edge isn't well defined.", "r²SCAN": 5.41}]}]}